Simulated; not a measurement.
{"formula": "CaPbTi2O6", "space_group": "Amm2", "property": "relaxed structure and formation energy", "method": {"name": "r²SCAN", "program": "dft", "known_error": "On oxides and halides in our tests, it missed measured formation enthalpies by 0.07 eV per atom and volumes by 1% on average. Its competing phases and elements may have used any of our builds. Put on one zero, their energies agreed within 0.13 meV per atom in nine of ten, but about one magnetic run in fifty ended in another state."}, "notes": ["A learned potential took the relaxation's first steps, and DFT finished it. No distortion of lower symmetry was looked for, except any that an order of spins or orbitals brings, so the crystal may be unstable against one.", "The values with spin–orbit coupling rest on a further run, with no atom moved. All the others leave it out. In our tests on four compounds of Pb, formation energies lay 0.12 eV per atom below measured enthalpies on average without the coupling, and 0.03 below with it.", "The hull is built from a list of measured and predicted phases of these elements, in the same method. Most of those were relaxed by a learned potential and then loosely by DFT, which in a few left the potential's cell as it was.", "In our tests the cohesive energies of 22 transition metals missed by 0.4 eV per atom on average, and a compound carries its elements' errors in proportion.", "Without spin–orbit coupling, which lowers free atoms of Tl, Pb, Bi and Po, the cohesive energy is too high.", "A label such as O1 counts that element's sites, in the structure's order.", "The formation energy is relative to fcc Ca, fcc Pb, ω-Ti (lower in r²SCAN than its usual form) and O₂ molecules.", "The relaxed crystal is itself among the listed phases, one from the Materials Project.", "The gap in r²SCAN is typically 20 to 30% too narrow, by our tests."], "values": {"formation_energy_eV_per_atom": -2.983, "energy_above_hull_meV_per_atom": 13, "cohesive_energy_eV_per_atom": 6.11, "band_gap_eV": 2.73, "gap_is_direct": false, "least_direct_gap_eV": 2.74, "density_g_per_cm3": 5.72, "volume_Å3_per_atom": 12.74, "magnetic_order": "none", "formation_energy_with_spin_orbit_eV_per_atom": -2.952, "band_gap_with_spin_orbit_eV": 2.71, "least_direct_gap_with_spin_orbit_eV": 2.73, "dimensions_of_bonding": 3, "is_polar": true, "nearest_neighbours_Å": {"Ti–O": 1.75, "Pb–O": 2.36, "Ca–O": 2.37}, "neighbours": {"Ca": "8 O (2 at 2.37, 2 at 2.50 and 4 at 2.57 Å)", "Pb": "8 O (2 at 2.36, 2 at 2.45 and 4 at 2.99 Å) [2 more O at 3.23 Å]", "Ti": "5 O at 1.75 to 1.98 Å [TiO₅ square pyramid]", "O1": "2 Ti at 1.94 Å (165° apart) and 2 Ca at 2.50 Å", "O2": "2 Ti at 1.98 Å (139° apart) and 2 Pb at 2.36 Å", "O3": "2 Ti at 1.95 Å (149° apart), 1 Ca at 2.37 Å and 1 Pb at 2.45 Å", "O4": "1 Ti at 1.75 Å, 2 Ca at 2.57 Å and 2 Pb at 2.99 Å"}, "shortest_distances_of_other_pairs_Å": {"Ca–Ti": 3.3, "Pb–Ti": 3.38, "Ti–Ti": 3.7, "Ca–Ca": 3.75, "Pb–Pb": 3.75, "Ca–Pb": 3.78}, "lowest_mixture_of_other_formulas": [{"formula": "CaTiO3", "space_group": "Pnma", "share_of_atoms": 0.5, "formation_energy_eV_per_atom": -3.447, "structure_is_from": "the Materials Project"}, {"formula": "PbTiO3", "space_group": "P4mm", "share_of_atoms": 0.5, "formation_energy_eV_per_atom": -2.544, "structure_is_from": "the Materials Project"}], "energy_above_that_mixture_meV_per_atom": 13}, "structure": {"cell": {"a": 3.752, "b": 7.552, "c": 8.99}, "sites": [["Ca", "2a", 0, 0, 0], ["Pb", "2a", 0, 0, 0.477], ["Ti", "4e", 0.5, 0.2453, 0.7131], ["O", "2b", 0.5, 0, 0.1842], ["O", "2b", 0.5, 0, 0.6359], ["O", "4d", 0, 0.2459, 0.6549], ["O", "4e", 0.5, 0.204, 0.9052]], "relaxed_in": "r²SCAN", "before_relaxation": {"source": "a calculated one from the Materials Project", "space_group": "Amm2", "cell": {"a": 3.818, "b": 7.665, "c": 8.844}, "sites": [["Ca", "2a", 0, 0, 0], ["Pb", "2a", 0, 0, 0.4769], ["Ti", "4e", 0.5, 0.2469, 0.7133], ["O", "2b", 0.5, 0, 0.181], ["O", "2b", 0.5, 0, 0.6441], ["O", "4d", 0, 0.2485, 0.6604], ["O", "4e", 0.5, 0.2142, 0.9111]]}}, "notes_on_the_results": {"notes": ["Through its 8 O, Ca shares faces with 2 Ca and 2 Pb, edges with 4 Ti, and corners with 4 Pb and 4 Ti. Through its 8 O, Pb shares faces with 2 Ca and 2 Pb, edges with 4 Ti, and corners with 4 Ca and 4 Ti. Through its 5 O, Ti shares edges with 2 Ca and 2 Pb, and corners with 2 Ca, 2 Pb and 4 Ti (Ti–O–Ti 139 to 165°).", "Another structure of this formula, one from the Materials Project in space group P4mm, lies 21 meV per atom above the crystal.", "No moments survive from a start with parallel spins.", "The band gap is indirect, from a point near k = (0, 0.82, 0) to the zone-boundary point k = (0, 0, 1). At their nearest, the two edges' k-points lie 0.15 Å⁻¹ apart. The least direct gap lies at the zone-boundary point k = (0, 0, 1). Here k is in the reciprocal axes of the conventional cell."]}, "run_times": {"relaxation_and_ground_state": ["r²SCAN single point, 3 runs (10 atoms): from 7 s (54 k-points) to 21 s (300 k-points) on 4 vCPUs (Intel Xeon), summing to 38 s.", "r²SCAN relaxation (10 atoms, 72 k-points, 8 steps): 17 s on 4 vCPUs (Intel Xeon 6975P-C).", "r²SCAN single point with band energies, 4 runs (10 atoms, 72 k-points): from 5 s (bands at 7 k-points) to 18 s (bands at 88 k-points) on 4 vCPUs, summing to 40 s.", "r²SCAN+SOC single point with band energies (10 atoms, 54 k-points, bands at 11 k-points): 33 s on 4 vCPUs (Intel Xeon Platinum 8488C).", "Together these used 8.5 vCPU-minutes."]}}